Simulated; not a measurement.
{"formula": "Mo6Co7", "space_group": "R-3m", "property": "electric field gradients and quadrupole couplings", "method": {"name": "r²SCAN", "program": "dft", "known_error": "In our tests on 74 crystals, none a known magnet or with a U, 83 quadrupole couplings lay typically 10% from the measured ones, but small ones can be far off, and in four salts with nearly degenerate d orbitals Fe's Mössbauer splittings were mostly 1.6 to 3 times too large."}, "notes": ["The gradients are for atoms at rest. Vzz is the tensor's principal value of largest size. A coupling is the size of eQVzz/h, for the isotope's tabulated quadrupole moment Q (Stone, IAEA, INDC(NDS)-0833, 2021). A site's number counts its element's sites in the structure's order.", "The gradients are those of the magnetic state, whose order, uneven filling of the orbitals or slight distortion can give a site a gradient or an asymmetry that the structure's symmetry forbids. Where it makes a site's atoms differ, the largest is given. An NQR line leaves out the hyperfine field of that order, which would split it.", "The remaining notes are on the crystal's structure and ground state.", "r²SCAN puts the magnetic metals Cr, Fe and Co too low in energy beside many of their compounds, so one that has been made can seem unstable, most of all where that element is among its competing phases.", "r²SCAN can give a metal moments that are too large, or that the real one lacks, and can choose the wrong order."], "caution": "Some of these results are doubtful; see the notes after them.", "values": {"sites": {"Mo1": {"Vzz_1e21_V_per_m2": -0.26, "asymmetry": 0.0, "isotope": "95Mo", "quadrupole_coupling_size_MHz": 0.137, "highest_NQR_line_MHz": 0.041}, "Mo2": {"Vzz_1e21_V_per_m2": 0.21, "asymmetry": 0.0, "isotope": "95Mo", "quadrupole_coupling_size_MHz": 0.112, "highest_NQR_line_MHz": 0.033}, "Mo3": {"Vzz_1e21_V_per_m2": 7.09, "asymmetry": 0.0, "isotope": "95Mo", "quadrupole_coupling_size_MHz": 3.77, "highest_NQR_line_MHz": 1.13}, "Co1": {"Vzz_1e21_V_per_m2": -2.85, "asymmetry": 0.0, "Vzz_axis": "along c", "isotope": "59Co", "quadrupole_coupling_size_MHz": 29.0, "highest_NQR_line_MHz": 6.21}, "Co2": {"Vzz_1e21_V_per_m2": -2.56, "asymmetry": 0.74, "Vzz_axis": "at right angles to c", "isotope": "59Co", "quadrupole_coupling_size_MHz": 26.0, "highest_NQR_line_MHz": 5.24}}}, "structure": {"cell": {"a": 4.756, "c": 25.549}, "sites": [["Mo", "6c", 0, 0, 0.1666], ["Mo", "6c", 0, 0, 0.3479], ["Mo", "6c", 0, 0, 0.4529], ["Co", "3a", 0, 0, 0], ["Co", "18h", 0.1681, 0.8319, 0.9243]], "relaxed_in": "r²SCAN", "starting_structure": "a measured one from the Crystallography Open Database"}, "ground_state": {"method": "r²SCAN", "program": "dft", "energy_above_hull_meV_per_atom": 83, "magnetic_order": "ferromagnetic", "kind_of_order_is_decided_in_this_method": false}, "notes_on_the_results": {"notes": ["By Löwdin's projections, Co1's d orbitals hold 7.68 electrons, and dxy + dx²−y² − (dxz + dyz)/2 − dz² is −0.04, with z along the axis of Vzz; Co2's d orbitals hold 7.72 electrons, and dxy + dx²−y² − (dxz + dyz)/2 − dz² is −0.04, with z along the axis of Vzz. These counts move charge from anions to cations, so they compare only between sites with like neighbours, and to about 0.03 electron. A positive imbalance makes Vzz more positive, but uneven p orbitals, which aren't counted, often outweigh it.", "At Mo1, Mo2 and Mo3, a coarser mesh of k-points may change the gradient by up to a quarter, or by 0.04 × 10²¹ V/m² where it is small.", "The remaining notes are on the crystal's structure and ground state.", "The magnetic order is undecided, since the lowest states are too close to rank with confidence."]}, "run_times": {"this_property": ["r²SCAN single point with electric field gradients, 2 runs (13 atoms, spin-polarised): 28 s (578 k-points) and 37 s (1,323 k-points) on 16 vCPUs (AMD EPYC).", "r²SCAN single point (13 atoms, 578 k-points, spin-polarised): 36 s on 16 vCPUs (AMD EPYC).", "Together these used 27 vCPU-minutes."]}}